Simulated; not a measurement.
{"formula": "FrMnAlF6", "space_group": "Imma", "property": "magnetocrystalline anisotropy and orbital moments", "method": {"name": "r²SCAN with spin–orbit coupling, in the projected form, by second variation, without the spins' canting", "program": "dft", "known_error": "On insulators with first-row d³ or high-spin d⁵ ions in our tests, it missed the measured anisotropy by up to 0.35 meV per magnetic atom. On eight of those in the DFT code, second variation missed by up to 0.13 meV, which was half of that crystal's measured value, and gave the wrong sign for one with a tiny anisotropy. r²SCAN has no unique form for spins that can tilt. On 60 random magnets with small cells, in the DFT code but with older PAW data and coarser k-meshes, the spin–orbit part in its multicollinear form, which we trust less, differed from the projected form's by a median of 21%, and had the other sign for 6."}, "notes": ["These values belong to the calculated collinear order, which may well not be the real one, and another order would have others.", "Spin–orbit coupling is added to the collinear state by second variation. In r²SCAN the spin moments within atomic spheres are Mn ±4.22 μB. This calculation leaves out the U, so its moments and gap differ from the ground state's. Without spin–orbit coupling, and on a rough k-mesh, the gap is about 3.6 eV.", "With so heavy an element, second variation can be a third off a self-consistent result.", "The anisotropy is for 0 K, and includes the dipolar energy. We haven't tested the orbital moments against measurements.", "The remaining notes are on the crystal's structure and ground state.", "Nearly all the compounds of Fr from which the hull is built are copies of like elements' compounds, so a missing competing phase is likelier than usual.", "In our tests on five chlorides and bromides, the gap in r²SCAN with a U was up to 1.5 eV too narrow. We have tested no fluoride, whose gap may be several eV too narrow.", "r²SCAN+U can choose the wrong magnetic order, or give one to a crystal that really has none."], "caution": "Some of these results are doubtful; see the notes after them.", "structure": {"cell": {"a": 7.165, "b": 7.511, "c": 10.328}, "sites": [["Fr", "4e", 0, 0.25, 0.6152], ["Mn", "4a", 0, 0, 0], ["Al", "4c", 0.25, 0.25, 0.25], ["F", "4e", 0, 0.25, 0.2865], ["F", "4e", 0, 0.25, 0.9139], ["F", "16j", 0.2175, 0.0806, 0.1293]], "relaxed_in": "r²SCAN+U (U = 1.7 eV on Mn)", "starting_structure": "a guess, made by putting other elements into another crystal's structure, with its cell estimated from like compounds, by learned potentials and a fit to DFT's volumes"}, "values": {"anisotropy_constant_MJ_per_m3": 0.016, "anisotropy_energy_meV_per_magnetic_atom": 0.014, "easy_axis": "a", "hard_axis": "b", "direction_is_clear_of_the_known_error": false, "orbital_moments_μB": {"spins along a": {"Mn": 0.002}, "spins along c": {"Mn": 0.002}}}, "ground_state": {"method": "r²SCAN+U", "program": "dft", "energy_above_hull_meV_per_atom": 0, "magnetic_order": "antiferromagnetic"}, "notes_on_the_results": {"notes": ["In the calculated order, spins are opposed in all of the Mn–Mn pairs at 3.76 Å. The real crystal's pattern can be another.", "The easiest direction comes out as a. Spins along c cost 0.0136 meV per magnetic atom more, and along b, the hardest, 0.0748. The barrier between the first two is K = 0.0157 MJ/m³. K is less than semilocal functionals usually miss by in an insulator, so which direction is easier isn't settled.", "In meV per magnetic atom, the energy along c less that along a is made of +0.0067 from spin–orbit coupling in second variation and +0.0070 from the dipolar fields between the atoms (without a sample's shape). Half the change in each element's spin–orbit energy is Fr +0.0015, Mn +0.0055, Al +0.0000, F −0.0004. That splits what two elements cause together equally between them, and would add up to the first part if second order were exact.", "Orbital moments are means over a site's atoms, projected on orthogonalised (Löwdin) atomic orbitals, in second variation, and positive where parallel to the atom's spin.", "The dipolar part is summed over the spin density of the run without spin–orbit coupling. It leaves out each atom's field on itself, taking an atom to be all the points that lie nearest to it. With touching spheres as the atoms, it would be +0.0057 meV per magnetic atom, in place of +0.0070.", "In its projected form, r²SCAN sees the spin density only along the direction that is being tested, so a tilt of the spins away from that direction has no exchange field. Symmetry lets the spins cant when they lie along some of these directions. The projected form leaves out the energy of that canting, which can exceed the whole anisotropy, and reverse its sign. Second variation in the multicollinear form, which includes canting but can also give an ion a false anisotropy, above all one of spin ½, would make the whole energy along c less that along a +0.0140 meV per magnetic atom, in place of +0.0136.", "The finest k-mesh has 360 points, with a smearing of 0.05 eV. The directions are compared by their free energies at that smearing. The PAW data and the cutoff, of 627 eV, are the defaults of the DFT code."]}, "run_times": {"this_property": ["r²SCAN single point (18 atoms, 45 k-points, spin-polarised): 48 s on 4 vCPUs (Intel Xeon).", "NumPy and SciPy, dipolar sum over the spin density: 30 s on 4 vCPUs (Intel Xeon).", "r²SCAN single point with force-theorem magnetic anisotropy, continued from the converged state, 2 runs (18 atoms, 45 k-points, 360-point k-mesh for the non-self-consistent bands, spin-polarised): 6.5 to 7.9 min each on 4 vCPUs (Intel Xeon).", "Together these used 63 vCPU-minutes."]}}